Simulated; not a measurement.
{"formula": "Ga2AsP", "space_group": "P-4m2", "property": "a calculation that gave no result", "of": {"calculation": "a search for hops in a learned potential", "settings": {"ion": "P", "by": "interstitial"}}, "method": {"name": "a search for hops in a learned potential, for the crystal as relaxed in r²SCAN", "program": "UPET 0.3.1, and the DFT code"}, "notes": ["The remaining notes are on the crystal's structure and ground state.", "The gap in r²SCAN is typically 20 to 30% too narrow, by our tests."], "structure": {"cell": {"a": 3.929, "c": 5.559}, "sites": [["Ga", "2g", 0, 0.5, 0.2585], ["As", "1a", 0, 0, 0], ["P", "1c", 0.5, 0.5, 0.5]], "relaxed_in": "r²SCAN", "starting_structure": "an ordered model of a disordered alloy, made by putting other elements into a structure from the Materials Project or the Crystallography Open Database and relaxing it with the learned potential PET-OMat"}, "ground_state": {"method": "r²SCAN", "program": "dft", "energy_above_hull_meV_per_atom": 8, "magnetic_order": "none"}, "notes_on_the_results": {"notes": ["No barrier is given for interstitial P, since the search in the learned potential failed to reach the saddle of a hop that may decide the barrier, and a second search, in PET-OMat, gave no sound path either. So DFT had no sound path to calculate. The search ran in the learned potential PET-MAD, in a supercell of 64 atoms that repeats every 11.1 Å, with the crystal's lattice held. The interstitial and its saddles were then relaxed again in a cell of 256 atoms (19.2 Å), whose energies are given. The potential has no notion of charge. The interstitial can rest in several forms. Form A is a pair of P atoms 2.12 Å apart that share one P site. Form B, which is as low, is a pair of P atoms 2.12 Å apart that share one P site. Form C, which is 0.16 eV higher, is at (0.20, 0.50, 0.04), with 1 Ga at 2.21 Å and 2 As at 2.32 Å. Form D, which is 0.10 eV higher, is at (0.14, 0.21, 0.37), with 1 Ga at 2.20 Å, 1 As at 2.37 Å and 1 P at 2.17 Å. Energies are counted from the interstitial's lowest form. The interstitial's lowest hops are one from form A to form A, in which 2 atoms move together, by 1.70 and 1.70 Å, with its saddle at 0.09 eV; one from form B to form B, in which 2 atoms move together, by 1.63 and 1.63 Å, at 0.09 eV; one from form A to form B, of 1.59 Å along ⟨111⟩, at 0.10 eV; one from form B to form D, in which 2 atoms move together, by 1.17 and 1.12 Å, at 0.26 eV; one from form D to form D, of 1.47 Å, at 0.27 eV. Of 40 candidate hops, 13 were followed to a saddle. As the potential relaxes them, without DFT, the hops that it followed to a saddle cross the crystal in the ab plane at 0.48 eV, which is at best an upper limit. That figure doesn't count as a value. Halfway along, and roughly relaxed by the potential in the smaller cell, one hop whose saddle wasn't reached lies at 0.30 eV. The search broke down there, so that is no result. Its band had its highest image at 15.93 eV when given up, which is no result either. The search was then repeated with PET-OMat as the potential. As the potential relaxes them, without DFT, the hops that it followed to a saddle cross the crystal in the ab plane at 0.25 eV. That figure doesn't count as a value. Every barrier, place, length and energy here, but the perfect crystal's, comes from structures that the learned potential relaxed and DFT didn't. Fixed settings of the search for hops, unless a run says otherwise: BFGS relaxes the defect's forms to 0.015 eV/Å or for 150 steps, whichever comes first. A band starts with 5 to 9 images between its ends, and has springs of 1 eV/Å² and the improved tangent. FIRE moves it to 0.3 eV/Å or for 25 steps, and then, with its top image climbing and looser limits for the others, to 0.04 eV/Å or for 80 steps. A band that passes a resting place is split there. A top image that hasn't settled is then moved on its own, by BFGS. A hop is given up if its ends relax to other places, if over 0.12 eV/Å is left on its top image, or if an atom jumps over 2.2 Å between images. In a larger cell BFGS relaxes each form and saddle to 0.01 eV/Å or for 110 steps, with a saddle kept from moving along its band. Any band still running 120 minutes into the search is stopped, and so is any relaxation at 180 minutes. Within one search, any second potential only recalculates the energies, with no atom moved, and its figures aren't given here.", "In hindsight, the atoms don't move in step in the hops whose moves are 1.70 and 1.70 Å; and 1.63 and 1.63 Å, though they're said to move together. At the top of each path, at least one of them has under a third of the fastest one's pace, for the length of its move."]}, "run_times": {"this_calculation": ["The learned potential PET-MAD, relaxations and nudged elastic bands for an interstitial's hops (65 atoms, at least 13 paths, minima and saddles relaxed again with 257 atoms): 41 min on 16 vCPUs (Intel Xeon).", "The learned potential PET-OMat, relaxations and nudged elastic bands for an interstitial's hops (65 atoms, at least 10 paths, minima and saddles relaxed again with 257 atoms): 20 min on 16 vCPUs (AMD EPYC).", "Together these used 16 vCPU-hours."]}}